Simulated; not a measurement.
{"formula": "Rb3Ce3ThSe8", "space_group": "R-3m", "property": "band gap", "method": {"name": "HSE06, without phonons or spin–orbit coupling", "program": "dft", "known_error": "We have no test on such magnets, and in our tests on 44 magnetic insulators of 3d metals HSE06 missed the measured gap by 0.7 eV on average."}, "notes": ["Spin–orbit coupling, which is left out, splits a partly filled f shell, and may change this gap markedly.", "The remaining notes are on the crystal's structure and ground state.", "r²SCAN leaves the 4f electron of trivalent Ce at the Fermi level, which can make an insulator a metal. A partly filled 4f shell has several states in r²SCAN, and a calculation can end in one that is up to 0.1 eV per atom above the lowest.", "r²SCAN+rVV10 can choose the wrong magnetic order, or give one to a crystal that really has none."], "caution": "Some of these results are doubtful; see the notes after them.", "structure": {"cell": {"a": 8.718, "c": 23.907}, "sites": [["Rb", "9d", 0.5, 0, 0.5], ["Ce", "9e", 0.5, 0, 0], ["Th", "3a", 0, 0, 0], ["Se", "6c", 0, 0, 0.2662], ["Se", "18h", 0.1631, 0.8369, 0.0659]], "relaxed_in": "r²SCAN+rVV10", "starting_structure": "a calculated one from the Alexandria database"}, "values": {"band_gap_eV": 3.02, "gap_type": "direct", "valence_top_at": "Γ", "conduction_bottom_at": "Γ", "least_direct_gap_eV": 3.02, "band_gap_with_spin_orbit_eV": null}, "ground_state": {"method": "r²SCAN+rVV10", "program": "dft", "energy_above_hull_meV_per_atom": 22, "band_gap_eV": 0.97, "band_gap_with_spin_orbit_eV": 0.9, "magnetic_order": "ferrimagnetic", "kind_of_order_is_decided_in_this_method": false}, "notes_on_the_results": {"notes": ["Both edges belong to the majority spin.", "HSE06's result is from a start with the d or f orbitals filled another way.", "From the usual start a spin shrank or turned over, and the run ended within 1 meV per atom of it, with no atom moved.", "HSE06 with spin–orbit coupling isn't set up here for magnets. The change that the coupling makes in r²SCAN+rVV10 would leave a gap of 2.95 eV, but what it does to this partly filled shell there needn't hold in HSE06.", "The remaining notes are on the crystal's structure and ground state.", "The magnetic order is undecided, since the lowest states are too close to rank with confidence."]}, "run_times": {"this_property": ["HSE06 single point with band energies (15 atoms, 16 k-points, bands at 3 k-points, spin-polarised): 12 min on 16 vCPUs (Intel Xeon).", "HSE06 single point with band energies (15 atoms, 16 k-points, bands at 3 k-points, spin-polarised): 11 min on 32 vCPUs (Intel Xeon).", "PBEsol+U single point, with its SCF unconverged (15 atoms, 9 k-points, spin-polarised): 8.2 min on 4 vCPUs (Intel Xeon).", "PBEsol+U single point, 2 runs (15 atoms, 9 k-points, spin-polarised): 41 s to 14 min each on 4 vCPUs (Intel Xeon).", "PBEsol+U search for the lowest filling of the orbitals (15 atoms, 9 k-points, spin-polarised, light settings): 2.2 min on 4 vCPUs (Intel Xeon).", "Together these used 11 vCPU-hours."]}}